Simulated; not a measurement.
{"formula": "HfTi4Ru5", "space_group": "P4/mmm", "property": "electric field gradients and quadrupole couplings", "method": {"name": "r²SCAN", "program": "dft", "known_error": "In our tests on 74 crystals, 83 quadrupole couplings of various elements lay typically 10% from the measured ones, and within 25% four times in five, though small ones can be far off."}, "notes": ["The gradients are for atoms at rest. Vzz is the tensor's principal value of largest size. A coupling is the size of eQVzz/h, for the isotope's tabulated quadrupole moment Q (Stone, IAEA, INDC(NDS)-0833, 2021). A site's number counts its element's sites in the structure's order.", "Spin–orbit coupling is left out, which can move the gradients at and beside Hf. In our tests it moved some heavy elements' by next to nothing, and Bi's in Bi₂Se₃ by over half."], "caution": "Some of these results are doubtful; see the notes after them.", "structure": {"cell": {"a": 3.099, "c": 15.523}, "sites": [["Hf", "1a", 0, 0, 0], ["Ti", "2g", 0, 0, 0.2054], ["Ti", "2g", 0, 0, 0.4018], ["Ru", "1d", 0.5, 0.5, 0.5], ["Ru", "2h", 0.5, 0.5, 0.1078], ["Ru", "2h", 0.5, 0.5, 0.3036]], "relaxed_in": "r²SCAN", "starting_structure": "a calculated one from the Alexandria database"}, "values": {"sites": {"Hf": {"Vzz_1e21_V_per_m2": 0.48, "asymmetry": 0.0, "isotope": "177Hf", "quadrupole_coupling_size_MHz": 39.1, "highest_NQR_line_MHz": 8.37}, "Ti1": {"Vzz_1e21_V_per_m2": -0.26, "asymmetry": 0.0, "Vzz_axis": "along c", "isotope": "49Ti", "quadrupole_coupling_size_MHz": 1.53, "highest_NQR_line_MHz": 0.328}, "Ti2": {"Vzz_1e21_V_per_m2": -0.11, "asymmetry": 0.0, "Vzz_axis": "along c", "isotope": "49Ti", "quadrupole_coupling_size_MHz": 0.641, "highest_NQR_line_MHz": 0.137}, "Ru1": {"Vzz_1e21_V_per_m2": -1.53, "asymmetry": 0.0, "isotope": "101Ru", "quadrupole_coupling_size_MHz": 17.0, "highest_NQR_line_MHz": 5.1}, "Ru2": {"Vzz_1e21_V_per_m2": 2.85, "asymmetry": 0.0, "isotope": "101Ru", "quadrupole_coupling_size_MHz": 31.7, "highest_NQR_line_MHz": 9.5}, "Ru3": {"Vzz_1e21_V_per_m2": -1.31, "asymmetry": 0.0, "isotope": "101Ru", "quadrupole_coupling_size_MHz": 14.6, "highest_NQR_line_MHz": 4.37}}}, "ground_state": {"method": "r²SCAN", "program": "dft", "energy_above_hull_meV_per_atom": 20, "magnetic_order": "none"}, "notes_on_the_results": {"notes": ["At Ti1, a coarser mesh of k-points changes the gradient by 8%.", "At Ti2, a coarser mesh of k-points changes the gradient by 25%.", "At Hf, Ru1, Ru2 and Ru3, a coarser mesh of k-points may change the gradient by up to a quarter, or by 0.04 × 10²¹ V/m² where it is small."]}, "run_times": {"this_property": ["r²SCAN single point with electric field gradients, 2 runs (10 atoms): 17 s (1,350 k-points) and 24 s (2,646 k-points) on 16 vCPUs (AMD EPYC)."]}}